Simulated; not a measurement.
{"material": "amorphous SiO₂/largely crystalline HfO₂ with an oxide layer of 75% Sr and 25% Ga", "family": "dipole layers between amorphous silica and largely crystalline hafnia", "design": {"dopant": "Sr", "codopant": "Ga", "share": 25}, "added_cations_1e14_per_cm2": {"Ga": 1.81, "Sr": 5.44}, "method": "Learned potentials made this structure. NEP89 quenched the two films, and PET-MAD relaxed them, and then, with every mass set to 25 u, melted the middle of the stack at 5000 K, held it at 3200 K for 4.5 ps, cooled it to 1400 K in 9 ps and then to 100 K, and relaxed it. r²SCAN at 500 eV (PAW, Γ point, dipole correction) then relaxed it for up to 12 steps, towards 0.12 eV/Å. Atoms tagged 0 stayed where the potentials put them, and those tagged 2 moved as one body. The undoped stacks' and crystalline oxides' values were calculated beforehand in the DFT code, with the same PAW files. A threshold shift is the vacuum step of a blank, which is the same stack with a layer of HfO₂, less this stack's.", "check_against_measurements": "This method missed its check: for six elements, differences between mean shifts were 0.32 V off, where 0.25 was allowed and predicting no change gives 0.44. That supports a large change's direction, and not its size. The other quantities are unchecked. No measured shift was compared for Ga. Measured with Sr alone, in other stacks: the most negative of five caps of unknown dose (Kirsch et al., Applied Physics Letters, 2008), whose shifts were 0.25 to 0.6 V in size (Sivasubramani et al., VLSI Symposium 2007).", "limits": "There is no silicon channel, gate metal or fixed charge, and the layer was put at the interface by hand. The potentials have no explicit long-range electrostatics. PET-MAD's energies favour large dipoles more than r²SCAN's do, so it probably exaggerates differences between layers. The slab's free faces can set its gap. The melt's height is fixed by an assumed volume for each oxide, which the added thickness mostly repeats.", "note": "This is one small glass. Its step scatters from glass to glass by 0.6 to 1.2 V, depending on the layer, so only the mean of many is a prediction. A state's shares are as the DFT code divides it among the atoms, and another division would give other shares.", "zero_of_the_shifts": "The blank only adds HfO₂ to HfO₂, which should shift nothing, yet its vacuum step lies 0.26 ± 0.05 V from that of the stack with no layer, for an unknown cause. So the zero of these shifts is unsure by about that much, and those from the blank were mostly more negative than the measured ones.", "threshold_shift_of_all_cells_V": {"mean": -0.777, "standard_error": 0.074, "cells": 128, "mean_from_the_stack_with_no_layer": -0.512}, "r2SCAN": {"vacuum_step_hafnia_less_silica_eV": 0.612, "slab_gap_eV": 3.499, "highest_filled_state_shares": {"O": 0.95, "Si": 0.02, "Hf": 0.03, "Sr": 0.0, "Ga": 0.0}, "lowest_empty_state_shares": {"O": 0.71, "Si": 0.24, "Hf": 0.0, "Sr": 0.05, "Ga": 0.0}, "threshold_shift_V": -2.441, "largest_force_left_eV_per_angstrom": 0.053, "dopants": {"Ga": {"effective_coordination_number": 3.93, "oxygen_bond_angstrom": 1.854, "share_of_its_oxygens_on_Si": 0.75, "share_of_its_oxygens_on_Hf": 0.38}, "Sr": {"effective_coordination_number": 4.86, "oxygen_bond_angstrom": 2.519, "share_of_its_oxygens_on_Si": 0.71, "share_of_its_oxygens_on_Hf": 0.38}}, "Si_O_Si_bridges": 40, "oxygens_on_one_Si": 16, "O_O_bonds": 0}, "structure_from_the_learned_potentials": {"cell_angstrom": [10.5, 10.5, 29.0], "elements": "O O Si O O Si O O O O Si Si O Si O O Si Si Si O Si O O O Si Si O O O O Si Si O O O O Si O O O O O Si O Si Si O Si O O O O Si O O O O O O O O Si O Si Si Si O O Si O O O O O Hf O O O O O O Hf Hf Hf Hf O Hf Hf O O O O O O O Hf O Hf O O O O O O Hf O Hf Hf O O Hf O Hf O O O O O Hf Hf Hf O O Hf O O O Hf O O O Hf Hf O O Hf O O O O Hf Hf O O Sr O O Ga O O O Sr Sr Sr O O O Sr Sr O Ga", "tags": "10011100110111100111001010010100011010000001010000110001011001111111010121122121211112211111222221211221122211222122111111112222111221221211222211111111111111111", "positions_angstrom": [[8.407, 5.506, 11.253], [4.109, 6.675, 7.389], [1.584, 4.051, 7.913], [9.314, 0.254, 11.807], [6.478, 3.81, 10.761], [1.584, 4.661, 13.012], [2.352, 7.379, 5.636], [8.678, 5.124, 7.53], [6.864, 0.773, 12.561], [8.911, 3.582, 9.62], [1.629, 8.667, 6.357], [9.238, 5.839, 15.321], [0.488, 9.495, 16.235], [1.638, 8.842, 9.565], [0.88, 8.092, 13.606], [1.655, 8.47, 7.983], [7.398, 9.168, 8.446], [4.143, 7.896, 16.347], [8.389, 1.349, 12.63], [2.701, 1.9, 9.878], [3.836, 0.393, 6.214], [2.869, 3.189, 7.445], [5.384, 9.072, 12.165], [0.127, 3.354, 7.748], [2.666, 3.42, 10.409], [7.943, 5.652, 6.166], [7.91, 9.407, 5.346], [0.179, 9.584, 9.836], [6.96, 10.434, 7.525], [1.722, 7.554, 10.481], [5.672, 6.67, 7.809], [6.789, 10.482, 5.905], [5.194, 10.15, 5.664], [2.875, 9.831, 9.845], [4.802, 6.412, 16.315], [5.534, 3.272, 6.571], [9.418, 9.503, 10.824], [0.074, 8.82, 5.869], [6.182, 8.06, 8.505], [6.534, 6.389, 6.478], [7.602, 4.289, 5.293], [2.514, 9.981, 5.962], [3.943, 3.288, 6.215], [4.961, 0.678, 10.535], [9.007, 8.393, 6.071], [10.248, 7.192, 12.954], [3.984, 0.674, 7.82], [2.973, 6.073, 6.383], [8.116, 2.613, 7.196], [3.692, 1.853, 5.46], [0.418, 5.763, 12.423], [1.63, 4.329, 9.493], [9.042, 3.619, 8.044], [3.614, 4.779, 5.561], [7.008, 1.477, 5.26], [5.197, 6.184, 11.272], [8.846, 6.849, 5.519], [1.996, 3.612, 11.827], [8.962, 4.382, 14.733], [8.65, 8.45, 7.67], [5.913, 5.393, 8.777], [3.71, 0.673, 9.484], [8.553, 2.824, 11.99], [8.061, 3.98, 10.984], [5.302, 0.186, 12.143], [5.408, 4.951, 10.3], [1.083, 3.641, 14.137], [4.078, 4.069, 10.133], [7.038, 2.917, 6.03], [7.999, 9.383, 9.958], [1.665, 5.462, 7.134], [4.399, 0.74, 13.336], [0.466, 6.008, 23.733], [9.499, 4.176, 18.202], [2.69, 4.256, 19.665], [8.106, 7.749, 21.725], [5.386, 0.753, 21.92], [4.757, 2.418, 16.219], [8.15, 2.497, 23.679], [3.973, 9.51, 20.077], [0.461, 2.508, 23.738], [5.24, 9.585, 18.438], [2.436, 7.664, 19.55], [10.07, 6.232, 18.104], [5.346, 5.893, 18.356], [0.459, 9.51, 23.74], [6.858, 4.248, 23.306], [7.742, 7.801, 19.669], [9.239, 9.561, 20.111], [3.83, 0.682, 18.082], [6.198, 7.755, 18.291], [6.77, 5.906, 19.849], [8.106, 4.246, 21.721], [8.15, 9.494, 23.685], [5.385, 4.253, 21.916], [1.608, 7.759, 23.311], [0.136, 0.756, 21.922], [2.582, 0.721, 19.632], [2.856, 7.764, 21.724], [4.004, 2.472, 20.022], [9.139, 0.708, 18.052], [8.106, 0.745, 21.726], [5.385, 7.756, 21.918], [9.241, 2.425, 20.079], [5.198, 2.475, 18.185], [0.134, 7.758, 21.924], [4.27, 2.504, 22.205], [6.857, 7.749, 23.309], [6.393, 0.736, 17.931], [5.052, 9.246, 16.27], [1.606, 0.758, 23.314], [8.155, 5.993, 23.679], [9.521, 2.503, 22.208], [6.738, 2.494, 19.741], [5.709, 2.502, 23.733], [2.902, 9.51, 23.684], [6.42, 4.217, 17.998], [1.477, 2.686, 19.495], [7.896, 4.184, 19.559], [10.483, 9.506, 18.303], [10.392, 2.312, 18.242], [2.84, 5.503, 13.491], [3.821, 4.303, 18.024], [7.835, 0.762, 19.607], [2.857, 4.256, 21.72], [2.907, 6.008, 23.675], [2.904, 2.511, 23.682], [9.523, 6.002, 22.207], [1.449, 9.424, 19.833], [9.242, 6.101, 19.994], [3.995, 6.071, 19.998], [9.519, 9.505, 22.211], [6.855, 0.748, 23.311], [6.688, 9.589, 19.906], [5.713, 6.002, 23.73], [4.274, 6.005, 22.202], [9.025, 8.006, 18.154], [0.135, 4.253, 21.922], [1.426, 5.757, 19.375], [1.214, 0.681, 18.131], [1.611, 4.256, 23.309], [4.269, 9.506, 22.209], [5.708, 9.501, 23.737], [2.856, 0.762, 21.727], [3.31, 7.648, 12.444], [0.381, 2.376, 16.306], [3.653, 7.993, 17.949], [10.004, 2.908, 14.809], [9.004, 6.886, 13.987], [1.024, 7.704, 18.037], [8.481, 6.1, 16.683], [2.325, 0.631, 15.962], [6.108, 0.766, 15.205], [3.541, 4.401, 15.547], [8.911, 1.509, 14.15], [2.915, 8.057, 15.313], [9.518, 8.05, 11.675], [10.364, 6.08, 9.944], [7.031, 7.368, 12.103], [0.315, 6.242, 15.823], [1.066, 7.96, 15.501]]}, "structure_after_r2SCAN": {"cell_angstrom": [10.5, 10.5, 29.0], "elements": "O O Si O O Si O O O O Si Si O Si O O Si Si Si O Si O O O Si Si O O O O Si Si O O O O Si O O O O O Si O Si Si O Si O O O O Si O O O O O O O O Si O Si Si Si O O Si O O O O O Hf O O O O O O Hf Hf Hf Hf O Hf Hf O O O O O O O Hf O Hf O O O O O O Hf O Hf Hf O O Hf O Hf O O O O O Hf Hf Hf O O Hf O O O Hf O O O Hf Hf O O Hf O O O O Hf Hf O O Sr O O Ga O O O Sr Sr Sr O O O Sr Sr O Ga", "tags": "10011100110111100111001010010100011010000001010000110001011001111111010121122121211112211111222221211221122211222122111111112222111221221211222211111111111111111", "positions_angstrom": [[8.386, 5.57, 11.176], [4.109, 6.675, 7.389], [1.584, 4.051, 7.913], [9.308, 0.317, 11.79], [6.456, 3.85, 10.802], [1.568, 4.794, 12.932], [2.352, 7.379, 5.636], [8.678, 5.124, 7.53], [6.871, 0.896, 12.512], [8.878, 3.591, 9.606], [1.629, 8.667, 6.357], [9.193, 6.003, 15.21], [0.334, 9.726, 16.099], [1.611, 8.9, 9.554], [0.829, 8.259, 13.509], [1.655, 8.47, 7.983], [7.398, 9.168, 8.446], [4.004, 8.112, 16.248], [8.402, 1.432, 12.612], [2.718, 1.938, 9.879], [3.836, 0.393, 6.214], [2.869, 3.189, 7.445], [5.456, 9.154, 12.128], [0.127, 3.354, 7.748], [2.663, 3.458, 10.417], [7.943, 5.652, 6.166], [7.91, 9.407, 5.346], [0.167, 9.679, 9.79], [6.96, 10.434, 7.525], [1.671, 7.618, 10.475], [5.672, 6.67, 7.809], [6.789, 10.482, 5.905], [5.194, 10.15, 5.664], [2.858, 9.873, 9.844], [4.671, 6.632, 16.21], [5.534, 3.272, 6.571], [9.404, 9.582, 10.786], [0.074, 8.82, 5.869], [6.182, 8.06, 8.505], [6.534, 6.389, 6.478], [7.602, 4.289, 5.293], [2.514, 9.981, 5.962], [3.943, 3.288, 6.215], [5.005, 0.704, 10.459], [9.007, 8.393, 6.071], [10.242, 7.314, 12.862], [3.984, 0.674, 7.82], [2.973, 6.073, 6.383], [8.116, 2.613, 7.196], [3.692, 1.853, 5.46], [0.393, 5.874, 12.343], [1.628, 4.354, 9.48], [9.042, 3.619, 8.044], [3.614, 4.779, 5.561], [7.008, 1.477, 5.26], [5.199, 6.255, 11.245], [8.846, 6.849, 5.519], [1.952, 3.663, 11.81], [8.902, 4.552, 14.604], [8.65, 8.45, 7.67], [5.913, 5.393, 8.777], [3.714, 0.702, 9.478], [8.59, 2.902, 11.967], [8.045, 4.033, 10.968], [5.339, 0.262, 12.082], [5.401, 4.995, 10.313], [1.064, 3.839, 14.111], [4.062, 4.127, 10.13], [7.038, 2.917, 6.03], [7.992, 9.472, 9.923], [1.665, 5.462, 7.134], [4.378, 0.842, 13.204], [0.245, 6.251, 23.617], [9.312, 4.415, 18.096], [2.488, 4.496, 19.562], [7.885, 7.992, 21.608], [5.164, 0.997, 21.804], [4.553, 2.634, 16.114], [7.929, 2.74, 23.563], [3.758, 9.737, 19.95], [0.239, 2.751, 23.622], [5.052, 9.824, 18.333], [2.243, 7.905, 19.434], [9.893, 6.465, 18.008], [5.164, 6.125, 18.27], [0.238, 9.754, 23.624], [6.637, 4.492, 23.19], [7.551, 8.045, 19.557], [9.031, 9.811, 19.98], [3.64, 0.919, 17.978], [6.015, 7.989, 18.184], [6.571, 6.141, 19.745], [7.885, 4.49, 21.605], [7.929, 9.737, 23.569], [5.164, 4.497, 21.8], [1.387, 8.002, 23.195], [-0.086, 0.999, 21.806], [2.384, 0.949, 19.526], [2.635, 8.008, 21.608], [3.797, 2.711, 19.906], [8.954, 0.953, 17.925], [7.885, 0.989, 21.61], [5.164, 8.0, 21.802], [9.027, 2.663, 19.96], [5.001, 2.718, 18.095], [-0.088, 8.002, 21.808], [4.049, 2.747, 22.089], [6.635, 7.992, 23.193], [6.205, 0.975, 17.809], [4.898, 9.468, 16.159], [1.385, 1.002, 23.198], [7.934, 6.236, 23.563], [9.3, 2.746, 22.092], [6.528, 2.729, 19.627], [5.488, 2.745, 23.617], [2.68, 9.753, 23.568], [6.244, 4.456, 17.879], [1.28, 2.926, 19.401], [7.699, 4.419, 19.445], [10.287, 9.741, 18.179], [10.203, 2.554, 18.163], [2.838, 5.648, 13.338], [3.649, 4.532, 17.93], [7.64, 0.998, 19.486], [2.636, 4.5, 21.604], [2.685, 6.252, 23.558], [2.683, 2.755, 23.566], [9.302, 6.246, 22.091], [1.24, 9.641, 19.708], [9.04, 6.344, 19.872], [3.784, 6.312, 19.886], [9.298, 9.749, 22.095], [6.634, 0.992, 23.195], [6.48, 9.834, 19.793], [5.492, 6.245, 23.614], [4.052, 6.248, 22.086], [8.842, 8.232, 18.042], [-0.086, 4.496, 21.806], [1.226, 5.989, 19.238], [1.015, 0.913, 18.038], [1.39, 4.499, 23.193], [4.048, 9.749, 22.093], [5.487, 9.745, 23.621], [2.635, 1.006, 21.611], [3.287, 7.834, 12.43], [0.293, 2.646, 16.255], [3.476, 8.224, 17.827], [9.954, 3.096, 14.727], [8.979, 7.032, 13.871], [0.854, 7.939, 17.878], [8.375, 6.327, 16.514], [2.158, 0.915, 15.892], [5.976, 0.995, 15.158], [3.364, 4.628, 15.491], [8.92, 1.63, 14.122], [2.791, 8.221, 15.194], [9.49, 8.111, 11.57], [10.341, 6.131, 9.892], [7.004, 7.363, 12.226], [0.255, 6.404, 15.707], [0.949, 8.172, 15.444]]}, "run_times": ["melt and quench of 2 cells with the learned potential PET-MAD, 64 runs (161 atoms): 2,079 to 7,228 s each on 4 vCPUs (AMD EPYC, Intel Xeon).", "r²SCAN relaxation, 128 runs (161 atoms): 100 to 903 s each on 16 vCPUs (AMD EPYC, Intel Xeon).", "HSE06 single point, 4 runs (161 atoms): 386 to 603 s each on 16 vCPUs (AMD EPYC)."]}